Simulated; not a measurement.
{"material": "Pd(001) on Y₂SiO₅(001) (X2 oxyorthosilicate structure)", "family": "metal films on oxides and halides", "design": {"metal": "Pd(001)", "substrate": "Y2SiO5(001)"}, "interface": "Pd(001) on Y₂SiO₅(001) (X2 oxyorthosilicate structure)", "metal_structure": "fcc", "model": "A clean film on a clean face, at 0 K. It is strained to a common cell with at least six of its atoms to a layer, and never to a smaller one or a multiple of that, even where the two lattices match, so it usually meets the face at many different sites. The work of adhesion is the work to part them, or twice the metal's surface energy if that is less. The contact angle follows from it by the Young–Dupré equation.", "method": "r²SCAN+rVV10 with PAW at 450 eV, in the DFT code. The learned potential PET-MAD searched for the face's reconstruction and the film's placing, and DFT relaxed the lowest that it found, with the ceramic's lower half held and the film's outer layers rigid. There is no dipole correction. Each material's crystal and surface energy, and an insulator's band edges, were calculated once beforehand, and aren't among this design's timed runs.", "check_against_measurements": {"summary": "The work of adhesion was compared with published wetting, mostly read at second hand (Harding 1970, Ogino 1973, Li 1992, Gladkikh 2015, and others). Nearly all is of liquid drops, whose works were divided by 0.78, the median ratio of the liquids' measured tensions to the calculated surface energies. On 46 pairs, changes were 0.73 J/m² off, against 0.84 for predicting none, but changes of substrate alone were no better than predicting none, and Fe, Co and Ni on silica came out about 1 J/m² too low. So the least change is supported only for a change of metal. A single contact angle, fitted to all pairs, does better, at 0.60. Pairs that reacted in the laboratory were left out, though some are allowed here, such as Ti on MgO. The angle was not scored, and the height and the barrier are unchecked. Three pairs that were found later, on Y₂O₃ and BaTiO₃, were missed by 0.4 to 0.6 J/m², and leave those figures nearly as they are. Only 16 of the listed crystals were compared, so the rest are unchecked, as are films of Sb, Bi and compounds.", "properties": {"work of adhesion": {"bar": "missed, with an error in a change of 0.73 J/m² where at most 0.45 was allowed, and 73% of signs right where 80% were needed", "least_change_taken_as_resolved": "0.8 J/m²"}}, "failed": {"a work of adhesion's change between two substrates": "an error in a change of 0.68 J/m², against a bar of 0.45 and 0.60 for predicting no change"}}, "known_limit": "The work to part is the strained film's, while the metal's surface energy is the unstrained one. The contact angle, the cap on the work of adhesion and any interface energy therefore mix the two, and may be biased where the strain changes the film's area by over 5%, as it does in this cell. The size of that bias wasn't calculated.", "work_of_adhesion_J_per_m2": 1.13, "work_to_part_J_per_m2": 1.13, "work_to_part_before_sides_relax_J_per_m2": 1.45, "work_to_part_by_PET_MAD_J_per_m2": 0.76, "given_back_as_sides_relax_J_per_m2": {"film": 0.13, "ceramic": 0.19}, "contact_angle_degrees": 117, "metal_surface_energy_J_per_m2": 2.1, "ceramic_surface_energy_mean_of_both_faces_J_per_m2": 1.57, "first_layer_above_highest_ceramic_atom_angstrom": 1.78, "first_layer_to_nearest_ceramic_atom": {"Pd–Y": {"least_angstrom": 2.53, "mean_angstrom": 3.2, "film_atoms": 18, "film_atoms_near_the_least": 3, "near_means_within_angstrom": 0.35}, "Pd–O": {"least_angstrom": 2.09, "mean_angstrom": 2.74, "film_atoms": 18, "film_atoms_near_the_least": 7, "near_means_within_angstrom": 0.35}, "Pd–Si": {"least_angstrom": 3.22, "mean_angstrom": 4.06, "film_atoms": 18, "film_atoms_near_the_least": 5, "near_means_within_angstrom": 0.35}}, "in_the_top_angstrom_of_a_cell_of_the_bare_face": "4 O and 1 Y", "area_angstrom2": 144.6, "film_principal_strains": [0.0591, 0.0016], "angle_as_laid_between_film_shortest_in_plane_bond_and_face_shortest_repeat_degrees": 8.2, "k_mesh": [2, 2, 1], "electron_barrier_with_HSE06_edges_eV": 3.8, "ceramic_HSE06_gap_on_its_mesh_eV": 6.59, "barrier_range_over_the_middle_atoms_eV": 0.78, "barrier_definition": "The bulk's HSE06 conduction edge, lined up on the electrostatic potential at the slab's middle atoms, less the slab's r²SCAN+rVV10 Fermi level. The range is the span of those atoms' line-ups. That span is between single sites of a thin, relaxed slab, and isn't the mean's error. In 173 test designs the innermost atoms alone moved the mean by at most about 0.25 eV.", "bulk_HSE06_and_r2SCAN_edges_seconds_on_16_CPUs": 223, "crystals": ["Y₂SiO₅ is indexed in C2/c, with a = 14.403 Å, b = 6.693 Å, c = 10.373 Å, β = 122.2°, as DFT relaxed it. It started from the Crystallography Open Database's entry 1542007, which PET-MAD relaxed first."], "structure_relaxed_by_PET_MAD": {"cell_angstrom": [[-10.761, 6.069, 0.0], [-2.3, -12.139, 0.0], [0.0, 0.0, 26.359]], "elements": ["Y", "Y", "Y", "O", "O", "O", "O", "O", "O", "O", "O", "O", "Y", "Y", "Y", "O", "O", "O", "O", "O", "O", "Si", "Si", "Si", "Si", "Si", "Si", "O", "O", "O", "O", "O", "O", "Y", "Y", "Y", "O", "O", "O", "O", "O", "O", "O", "O", "O", "Y", "Y", "Y", "Y", "Y", "Y", "O", "O", "O", "O", "O", "O", "O", "O", "O", "Y", "Y", "Y", "O", "O", "O", "O", "O", "O", "Si", "Si", "Si", "Si", "Si", "Si", "O", "O", "O", "O", "O", "O", "Y", "Y", "Y", "O", "O", "O", "O", "O", "O", "O", "O", "O", "Y", "Y", "Y", "Pd", "Pd", "Pd", "Pd", "Pd", "Pd", "Pd", "Pd", "Pd", "Pd", "Pd", "Pd", "Pd", "Pd", "Pd", "Pd", "Pd", "Pd", "Pd", "Pd", "Pd", "Pd", "Pd", "Pd", "Pd", "Pd", "Pd", "Pd", "Pd", "Pd", "Pd", "Pd", "Pd", "Pd", "Pd", "Pd", "Pd", "Pd", "Pd", "Pd", "Pd", "Pd", "Pd", "Pd", "Pd", "Pd", "Pd", "Pd", "Pd", "Pd", "Pd", "Pd", "Pd", "Pd", "Pd", "Pd", "Pd", "Pd", "Pd", "Pd", "Pd", "Pd", "Pd", "Pd", "Pd", "Pd", "Pd", "Pd", "Pd", "Pd", "Pd", "Pd"], "positions_angstrom": [[-3.881, -7.128, 5.669], [-9.522, 5.011, 5.669], [-6.701, -1.059, 5.669], [-8.947, -0.247, 5.5], [-6.126, -6.316, 5.5], [-1.006, -0.247, 5.5], [-2.956, -9.04, 5.752], [-8.597, 3.099, 5.752], [-5.777, -2.97, 5.752], [-11.09, -5.138, 6.25], [-5.97, 0.931, 6.25], [-3.149, -5.138, 6.25], [-7.146, -4.426, 6.514], [-4.325, -10.495, 6.514], [-9.966, 1.644, 6.514], [-10.925, -1.92, 6.462], [-8.105, -7.99, 6.462], [-2.985, -1.92, 6.462], [-8.233, -2.395, 6.711], [-5.413, -8.464, 6.711], [-11.054, 3.674, 6.711], [-9.483, -1.318, 6.63], [-6.663, -7.388, 6.63], [-1.542, -1.318, 6.63], [-10.447, -5.522, 7.696], [-5.326, 0.547, 7.696], [-2.506, -5.522, 7.696], [-2.897, -7.14, 7.769], [-10.838, -7.14, 7.769], [-5.717, -1.07, 7.769], [-8.87, -5.231, 7.824], [-3.75, 0.838, 7.824], [-11.691, 0.838, 7.824], [-12.323, -3.008, 7.683], [-7.203, 3.062, 7.683], [-4.382, -3.008, 7.683], [-9.261, -0.473, 8.027], [-6.441, -6.542, 8.027], [-1.32, -0.473, 8.027], [-6.436, -3.737, 8.432], [-3.616, -9.806, 8.432], [-9.256, 2.332, 8.432], [-11.341, -4.798, 8.832], [-6.22, 1.272, 8.832], [-3.4, -4.798, 8.832], [-7.558, -1.705, 9.018], [-4.737, -7.774, 9.018], [-10.378, 4.365, 9.018], [-7.451, -5.247, 9.641], [-2.324, 0.832, 9.652], [-10.239, 0.81, 9.654], [-11.658, -2.238, 9.67], [-8.854, -8.311, 9.672], [-3.731, -2.226, 9.659], [-8.6, -3.255, 10.355], [-5.716, -9.321, 10.341], [-0.627, -3.244, 10.413], [-8.407, -0.3, 10.526], [-5.674, -6.407, 10.552], [-0.482, -0.242, 10.519], [-10.666, -4.004, 11.024], [-5.486, 2.157, 10.983], [-2.708, -3.938, 10.865], [-3.294, -7.859, 10.855], [-8.952, 4.247, 10.879], [-6.133, -1.832, 10.859], [-9.33, -5.968, 10.864], [-4.223, 0.108, 10.883], [-1.332, -5.965, 10.927], [-1.708, -7.585, 10.869], [-9.671, -7.586, 10.866], [-4.555, -1.518, 10.865], [-5.401, -5.685, 11.989], [-2.702, -11.832, 12.044], [-8.23, 0.386, 11.985], [-6.728, -4.697, 12.004], [-3.987, -10.808, 12.052], [-9.555, 1.356, 11.948], [-12.043, -5.19, 12.476], [-6.838, 1.037, 12.344], [-3.996, -5.012, 12.198], [-7.686, -2.719, 12.305], [-4.821, -8.766, 12.332], [-10.444, 3.341, 12.355], [-11.686, -2.109, 12.184], [-8.861, -8.104, 12.19], [-3.756, -2.054, 12.185], [-9.282, -4.123, 12.966], [-4.185, 2.121, 12.998], [-1.074, -4.201, 13.46], [-8.734, -0.8, 13.033], [-5.812, -6.824, 13.115], [-0.986, -0.942, 12.964], [-8.238, -6.115, 12.97], [-3.312, -0.007, 13.026], [-11.002, -0.13, 13.022], [-11.917, -5.658, 14.914], [-14.318, -7.375, 15.125], [-11.358, -1.765, 15.255], [-13.63, -3.407, 15.171], [-15.823, -5.067, 15.427], [-10.507, 2.331, 15.108], [-12.951, 0.714, 15.063], [-15.212, -1.096, 15.036], [-17.557, -3.006, 14.954], [-19.804, -4.512, 15.0], [-14.425, 3.035, 15.123], [-16.725, 1.303, 15.236], [-19.022, -0.457, 15.518], [-10.543, -8.138, 15.112], [-15.93, 5.324, 15.234], [-18.16, 3.625, 15.265], [-9.712, -4.01, 15.006], [-8.948, -0.103, 15.144], [-10.276, -6.123, 17.051], [-12.434, -7.838, 17.015], [-9.397, -2.093, 17.063], [-11.65, -3.777, 17.017], [-13.856, -5.454, 17.058], [-8.646, 1.939, 16.98], [-10.944, 0.285, 17.009], [-13.304, -1.35, 16.983], [-15.539, -3.044, 17.061], [-17.879, -4.808, 17.062], [-12.457, 2.66, 17.015], [-14.751, 0.962, 17.034], [-17.01, -0.782, 17.07], [-19.385, -2.55, 17.028], [-13.958, 4.975, 17.06], [-16.263, 3.293, 17.077], [-18.634, 1.642, 17.093], [-17.853, 5.684, 17.084], [-12.071, -5.802, 18.913], [-14.376, -7.488, 18.913], [-11.305, -1.756, 18.913], [-13.609, -3.442, 18.913], [-15.914, -5.128, 18.913], [-10.538, 2.291, 18.913], [-12.843, 0.605, 18.913], [-15.147, -1.081, 18.913], [-17.452, -2.767, 18.913], [-19.757, -4.453, 18.913], [-14.381, 2.965, 18.913], [-16.685, 1.279, 18.913], [-18.99, -0.407, 18.913], [-10.533, -8.162, 18.913], [-15.919, 5.325, 18.913], [-18.223, 3.639, 18.913], [-9.767, -4.116, 18.913], [-9.0, -0.07, 18.913], [-10.15, -6.139, 20.859], [-12.455, -7.825, 20.859], [-9.383, -2.093, 20.859], [-11.688, -3.779, 20.859], [-13.993, -5.465, 20.859], [-8.617, 1.953, 20.859], [-10.921, 0.268, 20.859], [-13.226, -1.418, 20.859], [-15.531, -3.104, 20.859], [-17.835, -4.79, 20.859], [-12.459, 2.628, 20.859], [-14.764, 0.942, 20.859], [-17.069, -0.744, 20.859], [-19.373, -2.43, 20.859], [-13.997, 4.988, 20.859], [-16.302, 3.302, 20.859], [-18.607, 1.616, 20.859], [-17.84, 5.662, 20.859]]}, "structure_relaxed_by_DFT": {"cell_angstrom": [[-10.761, 6.069, 0.0], [-2.3, -12.139, 0.0], [0.0, 0.0, 26.359]], "elements": ["Y", "Y", "Y", "O", "O", "O", "O", "O", "O", "O", "O", "O", "Y", "Y", "Y", "O", "O", "O", "O", "O", "O", "Si", "Si", "Si", "Si", "Si", "Si", "O", "O", "O", "O", "O", "O", "Y", "Y", "Y", "O", "O", "O", "O", "O", "O", "O", "O", "O", "Y", "Y", "Y", "Y", "Y", "Y", "O", "O", "O", "O", "O", "O", "O", "O", "O", "Y", "Y", "Y", "O", "O", "O", "O", "O", "O", "Si", "Si", "Si", "Si", "Si", "Si", "O", "O", "O", "O", "O", "O", "Y", "Y", "Y", "O", "O", "O", "O", "O", "O", "O", "O", "O", "Y", "Y", "Y", "Pd", "Pd", "Pd", "Pd", "Pd", "Pd", "Pd", "Pd", "Pd", "Pd", "Pd", "Pd", "Pd", "Pd", "Pd", "Pd", "Pd", "Pd", "Pd", "Pd", "Pd", "Pd", "Pd", "Pd", "Pd", "Pd", "Pd", "Pd", "Pd", "Pd", "Pd", "Pd", "Pd", "Pd", "Pd", "Pd", "Pd", "Pd", "Pd", "Pd", "Pd", "Pd", "Pd", "Pd", "Pd", "Pd", "Pd", "Pd", "Pd", "Pd", "Pd", "Pd", "Pd", "Pd", "Pd", "Pd", "Pd", "Pd", "Pd", "Pd", "Pd", "Pd", "Pd", "Pd", "Pd", "Pd", "Pd", "Pd", "Pd", "Pd", "Pd", "Pd"], "positions_angstrom": [[-3.881, -7.128, 5.669], [-9.522, 5.011, 5.669], [-6.701, -1.059, 5.669], [-8.947, -0.247, 5.5], [-6.126, -6.316, 5.5], [-1.006, -0.247, 5.5], [-2.956, -9.04, 5.752], [-8.597, 3.099, 5.752], [-5.777, -2.97, 5.752], [-11.09, -5.138, 6.25], [-5.97, 0.931, 6.25], [-3.149, -5.138, 6.25], [-7.146, -4.426, 6.514], [-4.325, -10.495, 6.514], [-9.966, 1.644, 6.514], [-10.925, -1.92, 6.462], [-8.105, -7.99, 6.462], [-2.985, -1.92, 6.462], [-8.233, -2.395, 6.711], [-5.413, -8.464, 6.711], [-11.054, 3.674, 6.711], [-9.483, -1.318, 6.63], [-6.663, -7.388, 6.63], [-1.542, -1.318, 6.63], [-10.447, -5.522, 7.696], [-5.326, 0.547, 7.696], [-2.506, -5.522, 7.696], [-2.897, -7.14, 7.769], [-10.838, -7.14, 7.769], [-5.717, -1.07, 7.769], [-8.87, -5.231, 7.824], [-3.75, 0.838, 7.824], [-11.691, 0.838, 7.824], [-12.323, -3.008, 7.683], [-7.203, 3.062, 7.683], [-4.382, -3.008, 7.683], [-9.261, -0.473, 8.027], [-6.441, -6.542, 8.027], [-1.32, -0.473, 8.027], [-6.436, -3.737, 8.432], [-3.616, -9.806, 8.432], [-9.256, 2.332, 8.432], [-11.341, -4.798, 8.832], [-6.22, 1.272, 8.832], [-3.4, -4.798, 8.832], [-7.558, -1.705, 9.018], [-4.737, -7.774, 9.018], [-10.378, 4.365, 9.018], [-7.452, -5.252, 9.628], [-2.33, 0.825, 9.634], [-10.24, 0.811, 9.638], [-11.654, -2.245, 9.669], [-8.843, -8.318, 9.67], [-3.722, -2.234, 9.666], [-8.598, -3.248, 10.343], [-5.731, -9.328, 10.332], [-0.619, -3.239, 10.386], [-8.378, -0.274, 10.508], [-5.686, -6.432, 10.554], [-0.485, -0.251, 10.501], [-10.658, -3.995, 11.001], [-5.491, 2.146, 10.976], [-2.681, -3.938, 10.884], [-3.292, -7.868, 10.843], [-8.943, 4.248, 10.86], [-6.128, -1.841, 10.86], [-9.327, -5.97, 10.85], [-4.228, 0.098, 10.883], [-1.341, -5.97, 10.902], [-1.706, -7.59, 10.862], [-9.662, -7.588, 10.854], [-4.55, -1.53, 10.867], [-5.406, -5.69, 11.976], [-2.697, -11.819, 12.014], [-8.245, 0.392, 11.978], [-6.726, -4.698, 11.981], [-3.981, -10.796, 12.01], [-9.565, 1.364, 11.923], [-12.039, -5.175, 12.443], [-6.865, 1.056, 12.385], [-3.998, -5.022, 12.187], [-7.686, -2.713, 12.284], [-4.825, -8.761, 12.291], [-10.446, 3.355, 12.315], [-11.688, -2.097, 12.184], [-8.86, -8.104, 12.185], [-3.75, -2.061, 12.194], [-9.274, -4.126, 12.918], [-4.174, 2.109, 12.97], [-1.141, -4.165, 13.29], [-8.768, -0.809, 12.996], [-5.807, -6.829, 13.106], [-0.976, -0.924, 12.944], [-8.24, -6.111, 12.947], [-3.281, -0.017, 12.996], [-11.041, -0.097, 12.994], [-11.976, -5.694, 14.872], [-14.407, -7.446, 15.064], [-11.398, -1.78, 15.156], [-13.668, -3.41, 15.074], [-15.876, -5.075, 15.366], [-10.537, 2.318, 15.039], [-12.983, 0.725, 14.975], [-15.178, -1.052, 14.974], [-17.577, -2.971, 14.9], [-19.824, -4.521, 14.845], [-14.47, 3.051, 14.983], [-16.746, 1.337, 15.113], [-19.072, -0.457, 15.444], [-10.58, -8.154, 15.018], [-15.978, 5.322, 15.133], [-18.198, 3.658, 15.189], [-9.756, -4.023, 14.95], [-8.967, -0.07, 15.081], [-10.3, -6.106, 16.963], [-12.459, -7.824, 16.914], [-9.438, -2.087, 16.957], [-11.689, -3.776, 16.929], [-13.898, -5.472, 16.954], [-8.661, 1.95, 16.891], [-10.973, 0.289, 16.906], [-13.317, -1.349, 16.901], [-15.554, -3.028, 16.956], [-17.931, -4.793, 16.961], [-12.502, 2.668, 16.914], [-14.787, 0.965, 16.936], [-17.039, -0.784, 16.944], [-19.418, -2.549, 16.926], [-14.014, 4.966, 16.967], [-16.294, 3.299, 16.978], [-18.646, 1.655, 16.981], [-17.872, 5.704, 16.988], [-12.102, -5.795, 18.781], [-14.406, -7.481, 18.781], [-11.335, -1.749, 18.781], [-13.64, -3.435, 18.781], [-15.944, -5.121, 18.781], [-10.568, 2.297, 18.781], [-12.873, 0.611, 18.781], [-15.178, -1.075, 18.781], [-17.482, -2.761, 18.781], [-19.787, -4.447, 18.781], [-14.411, 2.972, 18.781], [-16.715, 1.286, 18.781], [-19.02, -0.4, 18.781], [-10.564, -8.156, 18.781], [-15.949, 5.332, 18.781], [-18.253, 3.646, 18.781], [-9.797, -4.11, 18.781], [-9.03, -0.063, 18.781], [-10.18, -6.133, 20.727], [-12.485, -7.819, 20.727], [-9.414, -2.086, 20.727], [-11.718, -3.772, 20.727], [-14.023, -5.458, 20.727], [-8.647, 1.96, 20.727], [-10.952, 0.274, 20.727], [-13.256, -1.412, 20.727], [-15.561, -3.098, 20.727], [-17.866, -4.784, 20.727], [-12.49, 2.634, 20.727], [-14.794, 0.948, 20.727], [-17.099, -0.738, 20.727], [-19.403, -2.424, 20.727], [-14.028, 4.995, 20.727], [-16.332, 3.309, 20.727], [-18.637, 1.623, 20.727], [-17.87, 5.669, 20.727]]}, "run_times": ["search of a film's placings with PET-MAD (168 atoms): 199 s on 16 vCPUs (AMD EPYC).", "r²SCAN+rVV10 relaxation of a slab, 5 runs (72 to 168 atoms): 57 to 645 s each on 16 vCPUs (AMD EPYC).", "r²SCAN+rVV10 levels of a slab (168 atoms): 125 s on 16 vCPUs (AMD EPYC)."]}